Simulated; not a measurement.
{"formula": "Sc6C3S2", "space_group": "C2/m", "property": "relaxed structure and formation energy", "method": {"name": "r²SCAN", "program": "dft", "known_error": "On alloys and other crystals with few anions or none in our tests, it missed measured formation enthalpies by 0.05 eV per atom and volumes by 1.5% on average. Its competing phases and elements may have used one too. Put on one zero, their energies agreed within 0.13 meV per atom in nine of ten, but about one magnetic run in fifty ended in another state."}, "notes": ["A learned potential took the relaxation's first steps, and DFT finished it. No distortion of lower symmetry was looked for, except any that an order of spins or orbitals brings, so the crystal may be unstable against one.", "The hull is built from a list of measured and predicted phases of these elements, in the same method. Most of those were relaxed by a learned potential and then loosely by DFT, which in a few left the potential's cell as it was.", "In our tests the cohesive energies of 22 transition metals missed by 0.4 eV per atom on average, and a compound carries its elements' errors in proportion.", "The states at the Fermi level are averaged over about 0.1 eV.", "A label such as Sc1 counts that element's sites, in the structure's order.", "The formation energy is relative to hcp Sc (ferromagnetic in r²SCAN, unlike the real metal; the moments lower that metal by about 40 meV per Sc atom), graphite and orthorhombic S₈.", "Our list of phases has no other structure of this formula, so none was compared."], "caution": "Some of these results are doubtful; see the notes after them.", "values": {"formation_energy_eV_per_atom": -1.3, "energy_above_hull_meV_per_atom": 0, "cohesive_energy_eV_per_atom": 6.11, "band_gap_eV": 0.0, "states_at_fermi_level_per_eV_per_atom": 0.31, "unenhanced_sommerfeld_coefficient_mJ_per_K2_per_mol_of_atoms": 0.73, "density_g_per_cm3": 3.43, "volume_Å3_per_atom": 16.26, "magnetic_order": "ferromagnetic", "kind_of_order_is_decided_in_this_method": false, "net_moment_μB_per_formula_unit": 0.78, "dimensions_of_bonding": 3, "is_polar": false, "nearest_neighbours_Å": {"Sc–C": 2.26, "Sc–S": 2.62}, "neighbours": {"Sc1": "3 C (1 at 2.26 and 2 at 2.32 Å), 2 S at 2.63 Å and 9 Sc at 3.11 to 3.48 Å", "Sc2": "3 C (1 at 2.27 and 2 at 2.33 Å), 2 S at 2.62 Å and 9 Sc at 3.10 to 3.48 Å", "C1": "6 Sc (2 at 2.26 and 4 at 2.33 Å)", "C2": "6 Sc (2 at 2.27, 2 at 2.32 and 2 at 2.33 Å)", "S": "6 Sc (4 at 2.62 and 2 at 2.63 Å)"}, "lowest_mixture_of_other_formulas": [{"formula": "Sc2CS", "space_group": "R-3m", "share_of_atoms": 0.727, "formation_energy_eV_per_atom": -1.551, "structure_is_from": "Alexandria"}, {"formula": "Sc2C", "space_group": "R-3m", "share_of_atoms": 0.273, "formation_energy_eV_per_atom": -0.579, "structure_is_by_analogy": true}], "energy_above_that_mixture_meV_per_atom": -14}, "structure": {"cell": {"a": 5.908, "b": 10.226, "c": 6.244, "beta": 108.48}, "sites": [["Sc", "4i", 0.2598, 0, 0.8006], ["Sc", "8j", 0.2315, 0.1701, 0.2051], ["C", "2a", 0, 0, 0], ["C", "4g", 0, 0.3327, 0], ["S", "4h", 0, 0.1661, 0.5]], "relaxed_in": "r²SCAN", "before_relaxation": {"source": "a calculated one from the Alexandria database", "space_group": "C2/m", "cell": {"a": 5.916, "b": 10.237, "c": 6.264, "beta": 108.43}, "sites": [["Sc", "4i", 0.2598, 0, 0.8003], ["Sc", "8j", 0.2314, 0.1702, 0.2051], ["C", "2a", 0, 0, 0], ["C", "4g", 0, 0.3327, 0], ["S", "4h", 0, 0.166, 0.5]]}}, "notes_on_the_results": {"notes": ["Through its 3 C and 2 S, each Sc shares edges with 8 Sc, and corners with 9 Sc (Sc–C/S–Sc 97 to 180°).", "The relaxed crystal is itself among the listed phases, one from Alexandria.", "The magnetic order is undecided, since a rougher run with opposed spins, which are slight within the atomic spheres, ended near or below parallel spins and wasn't followed up. DFT often gives a metal weak moments that the real one lacks, so this one's may not be real."]}, "run_times": {"relaxation_and_ground_state": ["The learned potential PET-MAD, first guess at the structure, which DFT may not use (11 atoms): 13 s on 4 vCPUs (AMD EPYC).", "r²SCAN single point, 2 runs (11 atoms): 13 s (192 k-points, light settings) and 17 s (60 k-points, spin-polarised) on 4 vCPUs (AMD EPYC).", "r²SCAN single point, 10 runs: from 8 s (11 atoms, 192 k-points, spin-polarised, light settings) to 31 s (11 atoms, 567 k-points, spin-polarised) on 16 vCPUs (AMD EPYC), summing to 2.7 min.", "r²SCAN relaxation, 2 runs (11 atoms, 240 k-points): 18 s (6 steps) and 19 s (spin-polarised, 4 steps) on 16 vCPUs (AMD EPYC).", "r²SCAN single point with band energies (11 atoms, 567 k-points, bands at 366 k-points, spin-polarised): 34 s on 16 vCPUs (AMD EPYC).", "Together these used 64 vCPU-minutes."]}}